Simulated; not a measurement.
{"formula": "BaMoFeP2", "space_group": "I-4m2", "property": "relaxed structure and formation energy", "method": {"name": "r²SCAN", "program": "dft", "known_error": "On magnetic metals in our tests, it missed measured formation enthalpies by 0.08 eV per atom and volumes by 2% on average. Its competing phases and elements may have used any of our builds. Put on one zero, their energies agreed within 0.13 meV per atom in nine of ten, but about one magnetic run in fifty ended in another state."}, "notes": ["A learned potential took the relaxation's first steps, and DFT finished it. No distortion of lower symmetry was looked for, except any that an order of spins or orbitals brings, so the crystal may be unstable against one.", "The hull is built from a list of measured and predicted phases of these elements, in the same method. Most of those were relaxed by a learned potential and then loosely by DFT, which in a few left the potential's cell as it was.", "In our tests the cohesive energies of 22 transition metals missed by 0.4 eV per atom on average, and a compound carries its elements' errors in proportion.", "The states at the Fermi level are averaged over about 0.1 eV.", "Our list of phases has no other structure of this formula, so none was compared.", "r²SCAN puts the magnetic metals Cr, Fe and Co too low in energy beside many of their compounds, so one that has been made can seem unstable, most of all where that element is among its competing phases. In our tests, the formation energies of CoSb, Co₂P, Zr₂Co, HfCo₂, FeGe, FeSi and Cr₃Si lay about 0.1 to 0.2 eV per atom above measured ones, but those of Pt's alloys with Cr or Fe (CrPt₃, FePt, FePt₃ and Fe₃Pt) lay about as far below.", "r²SCAN can give a metal moments that are too large, or that the real one lacks, and can choose the wrong order."], "caution": "Some of these results are doubtful; see the notes after them.", "structure": {"cell": {"a": 3.888, "c": 13.28}, "sites": [["Ba", "2a", 0, 0, 0], ["Mo", "2c", 0, 0.5, 0.25], ["Fe", "2d", 0, 0.5, 0.75], ["P", "4e", 0, 0, 0.3537]], "relaxed_in": "r²SCAN", "before_relaxation": {"source": "a calculated one from the Alexandria database", "space_group": "I-4m2", "cell": {"a": 3.925, "c": 13.097}, "sites": [["Ba", "2a", 0, 0, 0], ["Mo", "2c", 0, 0.5, 0.25], ["Fe", "2d", 0, 0.5, 0.75], ["P", "4e", 0, 0, 0.3525]]}}, "values": {"formation_energy_eV_per_atom": -0.798, "energy_above_hull_meV_per_atom": 7, "cohesive_energy_eV_per_atom": 4.62, "band_gap_eV": 0.0, "states_at_fermi_level_per_eV_per_atom": 0.37, "unenhanced_sommerfeld_coefficient_mJ_per_K2_per_mol_of_atoms": 0.87, "density_g_per_cm3": 5.81, "volume_Å3_per_atom": 20.08, "magnetic_order": "ferromagnetic", "kind_of_order_is_decided_in_this_method": false, "net_moment_μB_per_formula_unit": 2.46, "dimensions_of_bonding": 3, "is_polar": false, "nearest_neighbours_Å": {"Fe–P": 2.38, "Mo–P": 2.38, "Ba–P": 3.37}, "neighbours": {"Ba": "8 P at 3.37 Å [BaP₈ cube]", "Mo": "4 P at 2.38 Å and 4 Fe at 2.75 Å [MoP₄ tetrahedron]", "Fe": "4 P at 2.38 Å and 4 Mo at 2.75 Å [FeP₄ tetrahedron]", "P": "2 Mo at 2.38 Å, 2 Fe at 2.38 Å and 4 Ba at 3.37 Å"}, "shortest_distances_of_other_pairs_Å": {"Ba–Mo": 3.85, "Ba–Fe": 3.85, "Ba–Ba": 3.89, "Mo–Mo": 3.89, "Fe–Fe": 3.89}, "lowest_mixture_of_other_formulas": [{"formula": "BaFe2P2", "space_group": "I4/mmm", "share_of_atoms": 0.5, "formation_energy_eV_per_atom": -0.812, "structure_is_from": "the Materials Project"}, {"formula": "Ba5P4", "space_group": "Cmce", "share_of_atoms": 0.18, "formation_energy_eV_per_atom": -1.27, "structure_is_from": "the Materials Project"}, {"formula": "Mo3P", "space_group": "I-42m", "share_of_atoms": 0.16, "formation_energy_eV_per_atom": -0.357, "structure_is_from": "the Materials Project"}, {"formula": "MoP", "space_group": "P-6m2", "share_of_atoms": 0.16, "formation_energy_eV_per_atom": -0.709, "structure_is_from": "the Materials Project"}], "energy_above_that_mixture_meV_per_atom": 7}, "notes_on_the_results": {"notes": ["Through its 8 P, Ba shares faces with 4 Ba, edges with 4 Ba, 4 Mo and 4 Fe, and corners with 8 Mo and 8 Fe. Through its 4 P, Mo shares edges with 4 Ba and 4 Fe, and corners with 8 Ba and 4 Mo (Mo–P–Mo 109°). Through its 4 P, Fe shares edges with 4 Ba and 4 Mo, and corners with 8 Ba and 4 Fe (Fe–P–Fe 109°).", "The formation energy is relative to bcc Ba, bcc Mo, ferromagnetic bcc Fe and black P (measured enthalpies usually start from red P or else from white P, which lies higher).", "The magnetic order is undecided, since the lowest states are too close to rank with confidence."]}, "run_times": {"relaxation_and_ground_state": ["The learned potential PET-OMat, first guess at the structure, which DFT may not use (5 atoms): 13 s on 4 vCPUs (AMD EPYC).", "r²SCAN single point, 8 runs: from 9 s (5 atoms, 400 k-points, light settings) to 37 s (5 atoms, 972 k-points, spin-polarised) on 4 vCPUs (Intel Xeon), summing to 2.8 min.", "r²SCAN single point, 3 runs (spin-polarised): from 6 s (10 atoms, 486 k-points) to 28 s (20 atoms, 144 k-points, light settings) on 16 vCPUs (AMD EPYC), summing to 43 s.", "r²SCAN relaxation (5 atoms, 400 k-points, spin-polarised, 5 steps): 33 s on 4 vCPUs (Intel Xeon).", "r²SCAN relaxation (10 atoms, 196 k-points, spin-polarised, 4 steps): 7 s on 16 vCPUs (AMD EPYC).", "r²SCAN single point with band energies (5 atoms, 972 k-points, bands at 210 k-points, spin-polarised): 11 s on 16 vCPUs (AMD EPYC).", "Together these used 30 vCPU-minutes."]}}